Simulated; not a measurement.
{"formula": "La2O", "space_group": "P4/mmm", "property": "plasma frequency and Fermi velocity", "method": {"name": "r²SCAN", "program": "The DFT code and BoltzTraP2 26.3.1", "known_error": "In our tests on 28 metals, its plasma frequencies missed the measured ones by 13% in the median and were mostly too high, most of all in the magnets Fe and FeSn, at 1.7 and 2.6 times the measured."}, "notes": ["BoltzTraP2 interpolated the bands from 1729 irreducible k-points. The sums over the Fermi surface are at 300 K, without spin–orbit coupling. The plasma frequency is Drude's, unscreened. All electrons are taken to have one mean free path λ, which isn't calculated. Correlations that make electrons heavier are left out."], "values": {"plasma_frequency_eV": 5.21, "rms_fermi_velocity_1e5_m_per_s": 4.86, "resistivity_times_mean_free_path_1e-16_ohm_m2": 9.62, "lowest_plasma_frequency_eV": 5.13, "highest_plasma_frequency_eV": 5.37, "resistivity_times_mean_free_path_along_best_axis_1e-16_ohm_m2": 9.57, "resistivity_times_mean_free_path_along_worst_axis_1e-16_ohm_m2": 9.7}, "structure": {"cell": {"a": 3.674, "c": 5.127}, "sites": [["La", "1a", 0, 0, 0], ["La", "1d", 0.5, 0.5, 0.5], ["O", "1b", 0, 0, 0.5]], "relaxed_in": "r²SCAN", "starting_structure": "a calculated one from the Alexandria database"}, "ground_state": {"method": "r²SCAN", "program": "dft", "energy_above_hull_meV_per_atom": 40, "magnetic_order": "none"}, "notes_on_the_results": {"notes": ["The plasma frequency is 5.13 eV in the ab plane and 5.37 along c, with a root mean square of 5.21. On their own k-mesh, these sums have 1.02 states per eV and atom at the Fermi level.", "The resistivity times λ is 9.57 × 10⁻¹⁶ Ω m² in the ab plane and 9.70 along c, with a harmonic mean of 9.62."]}, "run_times": {"this_property": ["r²SCAN single point with band energies, 6 runs (3 atoms, 640 k-points): from 6 s (bands at 105 k-points) to 14 s (bands at 320 k-points) on 4 vCPUs (AMD EPYC), summing to 65 s.", "r²SCAN single point with band energies (3 atoms, 640 k-points, bands at 1,729 k-points): 9 s on 16 vCPUs (AMD EPYC).", "BoltzTraP2, band interpolation and Boltzmann transport, 4 runs (3 atoms): from 6 s (3 bands, 105 irreducible k-points) to 36 s (4 bands, 1,729 irreducible k-points) on 4 vCPUs (AMD EPYC), summing to 57 s.", "Together these used 11 vCPU-minutes."]}}